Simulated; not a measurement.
{"formula": "KTl2MnCl6", "space_group": "P-1", "property": "effective masses", "method": {"name": "r²SCAN+U+rVV10 without spin–orbit coupling or phonons, as the bare bands' conductivity masses, averaged over each edge's carriers at 300 K", "program": "The DFT code and BoltzTraP2 26.3.1"}, "notes": ["A carrier's mass is the harmonic mean over directions.", "The distance to the next band is the least at one k-point, among the states within 0.1 eV of the edge.", "A density-of-states mass is that of one band with both spins which would hold as many carriers.", "The moments are held in their order, which a real crystal may have lost at 300 K. Another order, even of nearly the same energy, can halve or double a heavy mass.", "These masses can depend strongly on the U, and with the same U two codes differed by a quarter in one of our tests. Real carriers in such a crystal may hop as small polarons, which are left out.", "Coordinates of k are in the reciprocal axes of the conventional cell.", "The remaining notes are on the crystal's structure and ground state.", "In our tests on five chlorides and bromides, the gap in r²SCAN with a U was up to 1.5 eV too narrow.", "r²SCAN+U+rVV10 can choose the wrong magnetic order, or give one to a crystal that really has none."], "caution": "Some of these results are doubtful; see the notes after them.", "values": {"electron_mass_mₑ": 8.1, "electron_masses_by_direction_mₑ": {"at 23° from [101]": 3.9, "at 15° from [10−1]": 10, "at 4° from the normal to the ac plane": 47}, "electron_density_of_states_mass_mₑ": 5.1, "effective_density_of_conduction_states_at_300_K_per_cm3": 2.9e+20, "conduction_bottom_at": "zone-boundary point k = (0.5, 0, −0.5)", "distance_to_the_next_conduction_band_of_its_spin_eV": 3.22, "distance_to_the_conduction_bottom_of_the_other_spin_eV": 2.43, "hole_mass_mₑ": 2.8, "hole_masses_by_direction_mₑ": {"at 14° from the normal to the ac plane": 1.1, "at 18° from a": 7.0, "at 12° from c": 14}, "hole_density_of_states_mass_mₑ": 2.9, "effective_density_of_valence_states_at_300_K_per_cm3": 1.2e+20, "valence_top_at": "zone-boundary point k = (0.5, 0, 0)", "distance_to_the_next_valence_band_of_its_spin_eV": 0.06, "distance_to_the_valence_top_of_the_other_spin_eV": 0.09}, "structure": {"cell": {"a": 7.667, "b": 7.302, "c": 6.728, "alpha": 118.85, "beta": 87.92, "gamma": 118.16}, "sites": [["K", "1a", 0, 0, 0], ["Tl", "2i", 0.284, 0.501, 0.7595], ["Mn", "1f", 0.5, 0, 0.5], ["Cl", "2i", 0.207, 0.9384, 0.3214], ["Cl", "2i", 0.3338, 0.5282, 0.2913], ["Cl", "2i", 0.3592, 0.0028, 0.8069]], "relaxed_in": "r²SCAN+U+rVV10 (U = 1.7 eV on Mn)", "starting_structure": "a calculated one from the Alexandria database"}, "ground_state": {"method": "r²SCAN+U+rVV10", "program": "dft", "energy_above_hull_meV_per_atom": 80, "magnetic_order": "ferromagnetic", "kind_of_order_is_decided_in_this_method": false}, "notes_on_the_results": {"notes": ["HSE06 puts the valence top at zone-boundary point k = (0, 0, 0.5), so the holes' masses may differ from these.", "The gap of these bands, 0.86 eV, is well under HSE06's, 1.79, but HSE06 can overstate the gaps of such compounds, so either may be the nearer.", "The remaining notes are on the crystal's structure and ground state.", "The magnetic order is undecided, since the lowest states are too close to rank with confidence.", "The gap depends on the order: in r²SCAN+U+rVV10 and on the same k-points, another state, with opposed spins and no net moment, has a gap that is 0.08 eV wider."], "on_the_method": {"known_error": "We have no test on magnets or on bands as narrow as its electrons', whose masses depend strongly on the functional and the U, and whose real carriers often hop as small polarons."}}, "run_times": {"this_property": ["r²SCAN+U+rVV10 single point with band energies, 5 runs (10 atoms, 144 k-points, spin-polarised): from 19 s (bands at 265 k-points) to 40 s (bands at 320 k-points) on 16 vCPUs, summing to 2.9 min.", "BoltzTraP2, band interpolation and Boltzmann transport (10 atoms, 6 bands, 636 irreducible k-points): 10 s on 4 vCPUs (Intel Xeon).", "Together these used 46 vCPU-minutes."]}}